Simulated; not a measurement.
{"material": "amorphous SiO₂/largely crystalline HfO₂ with an oxide layer of 50% Lu and 50% Sr", "family": "dipole layers between amorphous silica and largely crystalline hafnia", "design": {"dopant": "Sr", "codopant": "Lu", "share": 50}, "added_cations_1e14_per_cm2": {"Lu": 3.63, "Sr": 3.63}, "method": "Learned potentials made this structure. NEP89 quenched the two films, and PET-MAD relaxed them, and then, with every mass set to 25 u, melted the middle of the stack at 5000 K, held it at 3200 K for 4.5 ps, cooled it to 1400 K in 9 ps and then to 100 K, and relaxed it. r²SCAN at 500 eV (PAW, Γ point, dipole correction) then relaxed it for up to 12 steps, towards 0.12 eV/Å. Atoms tagged 0 stayed where the potentials put them, and those tagged 2 moved as one body. The undoped stacks' and crystalline oxides' values were calculated beforehand in the DFT code, with the same PAW files. A threshold shift is the vacuum step of a blank, which is the same stack with a layer of HfO₂, less this stack's.", "check_against_measurements": "This method missed its check: for six elements, differences between mean shifts were 0.32 V off, where 0.25 was allowed and predicting no change gives 0.44. That supports a large change's direction, and not its size. The other quantities are unchecked. No measured shift was compared for Lu. Measured with Sr alone, in other stacks: the most negative of five caps of unknown dose (Kirsch et al., Applied Physics Letters, 2008), whose shifts were 0.25 to 0.6 V in size (Sivasubramani et al., VLSI Symposium 2007).", "limits": "There is no silicon channel, gate metal or fixed charge, and the layer was put at the interface by hand. The potentials have no explicit long-range electrostatics. PET-MAD's energies favour large dipoles more than r²SCAN's do, so it probably exaggerates differences between layers. The slab's free faces can set its gap. The melt's height is fixed by an assumed volume for each oxide, which the added thickness mostly repeats.", "note": "This is one small glass. Its step scatters from glass to glass by 0.6 to 1.2 V, depending on the layer, so only the mean of many is a prediction. A state's shares are as the DFT code divides it among the atoms, and another division would give other shares.", "zero_of_the_shifts": "The blank only adds HfO₂ to HfO₂, which should shift nothing, yet its vacuum step lies 0.26 ± 0.05 V from that of the stack with no layer, for an unknown cause. So the zero of these shifts is unsure by about that much, and those from the blank were mostly more negative than the measured ones.", "threshold_shift_of_all_cells_V": {"mean": -0.801, "standard_error": 0.08, "cells": 128, "mean_from_the_stack_with_no_layer": -0.537}, "r2SCAN": {"vacuum_step_hafnia_less_silica_eV": 0.379, "slab_gap_eV": 3.099, "highest_filled_state_shares": {"O": 0.94, "Si": 0.0, "Hf": 0.05, "Lu": 0.0, "Sr": 0.01}, "lowest_empty_state_shares": {"O": 0.61, "Si": 0.37, "Hf": 0.0, "Lu": 0.01, "Sr": 0.01}, "threshold_shift_V": -2.237, "largest_force_left_eV_per_angstrom": 0.418, "dopants": {"Lu": {"effective_coordination_number": 5.05, "oxygen_bond_angstrom": 2.202, "share_of_its_oxygens_on_Si": 0.61, "share_of_its_oxygens_on_Hf": 0.44}, "Sr": {"effective_coordination_number": 5.63, "oxygen_bond_angstrom": 2.547, "share_of_its_oxygens_on_Si": 0.33, "share_of_its_oxygens_on_Hf": 0.76}}, "Si_O_Si_bridges": 41, "oxygens_on_one_Si": 14, "O_O_bonds": 0}, "structure_from_the_learned_potentials": {"cell_angstrom": [10.5, 10.5, 29.0], "elements": "O O Si O Si O O O O O Si Si O O O O O O O Si O O Si O O O O O Si O O O O Si O Si O Si O O Si O O O Si O O O Si O Si Si Si Si Si O O O O O O O O O Si Si Si Si O Si O Si Hf O O O Hf Hf O O O O O O Hf Hf O O O O O O O O O O O O O O O Hf Hf O O Hf Hf O O Hf Hf O O O Hf O O Hf Hf Hf O Hf O O O O O Hf O O Hf Hf O Hf O O O O Hf Hf O O Hf Hf Lu Lu Lu O Sr Sr O O O O Lu O O Sr O O O Sr", "tags": "000100110111100000111011001101010000010101100100101111111100111110000000112212212121222121111221222222112111122221221122112121122211211112121112111111111111111111", "positions_angstrom": [[3.497, 2.172, 6.259], [4.709, 10.22, 8.586], [0.591, 2.062, 8.621], [7.321, 2.508, 9.257], [2.102, 1.363, 6.269], [1.678, 7.81, 5.161], [1.0, 2.056, 10.162], [4.261, 1.064, 10.996], [9.574, 1.588, 8.277], [8.64, 0.619, 10.509], [6.934, 4.001, 9.713], [9.481, 5.181, 11.394], [1.397, 10.413, 12.244], [1.025, 2.388, 5.604], [9.637, 4.157, 6.352], [4.038, 8.484, 5.813], [7.383, 0.137, 8.228], [5.687, 0.768, 6.419], [5.881, 2.6, 14.059], [4.243, 4.543, 11.275], [9.758, 6.633, 10.628], [10.448, 8.305, 8.894], [4.553, 1.028, 9.509], [5.652, 3.945, 10.697], [1.365, 6.654, 7.542], [8.922, 6.267, 7.972], [7.774, 8.003, 9.679], [2.39, 7.94, 9.833], [2.509, 8.99, 5.919], [6.845, 9.798, 11.546], [2.26, 10.498, 5.394], [2.938, 3.71, 10.818], [4.19, 7.248, 8.19], [8.236, 1.189, 9.096], [9.948, 6.637, 5.626], [6.011, 10.142, 7.56], [7.526, 5.428, 5.932], [3.99, 7.363, 9.796], [5.747, 3.474, 6.334], [1.673, 5.844, 14.952], [4.978, 2.168, 6.873], [6.959, 7.231, 12.131], [9.091, 5.123, 12.932], [4.911, 2.234, 8.516], [9.001, 5.64, 6.48], [8.216, 4.544, 10.535], [5.216, 6.1, 6.294], [1.629, 1.094, 7.817], [0.678, 1.127, 13.0], [0.963, 3.523, 7.981], [5.288, 4.098, 14.175], [9.146, 7.272, 9.236], [1.708, 7.339, 14.316], [1.457, 3.211, 11.226], [6.741, 8.309, 10.962], [4.011, 5.986, 10.588], [4.372, 4.554, 12.876], [9.642, 1.474, 12.546], [6.573, 4.87, 8.386], [2.074, 9.091, 7.472], [7.47, 0.867, 13.277], [2.85, 8.308, 15.005], [1.489, 2.55, 12.696], [1.709, 7.374, 12.725], [8.375, 0.131, 12.102], [6.244, 4.941, 6.78], [4.938, 7.596, 6.822], [1.471, 7.997, 8.467], [6.199, 8.6, 7.094], [1.042, 6.544, 5.942], [1.518, 5.007, 5.659], [0.704, 3.779, 6.378], [9.765, 1.063, 19.15], [10.396, 1.281, 17.234], [6.344, 6.431, 22.024], [9.844, 3.908, 21.834], [7.993, 8.157, 17.615], [8.093, 5.315, 22.316], [8.089, 9.194, 23.77], [8.073, 2.013, 18.594], [6.343, 3.906, 21.832], [8.085, 7.994, 19.654], [2.843, 6.43, 22.025], [8.259, 7.227, 15.665], [4.593, 5.316, 22.316], [1.092, 0.068, 22.302], [8.096, 6.756, 23.836], [7.7, 5.477, 20.189], [9.842, 1.187, 22.016], [6.97, 9.945, 17.728], [9.262, 9.297, 12.363], [0.733, 0.973, 14.611], [0.43, 2.617, 19.631], [4.59, 9.195, 23.774], [4.593, 6.755, 23.839], [9.717, 9.559, 18.209], [6.34, 9.159, 21.82], [4.591, 3.942, 23.785], [9.843, 6.433, 22.014], [4.591, 1.5, 23.83], [9.843, 9.162, 21.818], [6.344, 7.905, 23.406], [2.286, 3.171, 19.873], [3.303, 6.768, 17.319], [2.843, 9.156, 21.82], [3.729, 1.201, 17.153], [6.545, 0.689, 19.23], [3.063, 9.711, 17.599], [2.859, 1.411, 19.003], [1.092, 5.316, 22.315], [9.843, 7.903, 23.401], [1.094, 3.942, 23.787], [1.092, 1.499, 23.833], [1.362, 5.202, 20.196], [2.843, 7.905, 23.407], [2.842, 1.182, 22.014], [4.668, 10.425, 15.775], [4.299, 8.375, 16.333], [9.843, 2.649, 23.414], [6.342, 2.648, 23.412], [2.49, 2.475, 16.214], [2.972, 9.626, 19.654], [8.091, 3.941, 23.788], [5.601, 7.786, 14.9], [2.841, 3.906, 21.831], [4.767, 0.073, 20.158], [4.68, 5.577, 20.22], [4.591, 0.066, 22.3], [1.088, 6.754, 23.836], [6.342, 1.183, 22.018], [7.082, 6.86, 14.089], [0.369, 2.556, 15.913], [8.092, 1.5, 23.834], [3.0, 6.36, 19.32], [0.888, 10.276, 20.144], [3.037, 4.326, 18.504], [1.579, 7.897, 19.506], [1.091, 9.194, 23.772], [10.154, 8.453, 19.783], [8.092, 0.069, 22.301], [6.29, 7.179, 17.864], [8.244, 0.125, 20.241], [6.309, 6.84, 19.865], [2.842, 2.648, 23.41], [8.097, 3.035, 13.399], [10.15, 6.183, 15.969], [2.79, 4.746, 16.435], [9.769, 6.969, 17.92], [5.078, 0.347, 13.232], [9.634, 4.623, 19.165], [4.223, 8.014, 19.624], [0.438, 4.364, 16.803], [8.998, 2.912, 15.199], [0.304, 7.925, 14.927], [0.58, 8.65, 11.614], [4.588, 4.438, 15.532], [5.18, 8.249, 10.408], [7.191, 1.433, 16.151], [6.711, 4.932, 14.065], [0.354, 4.379, 11.091], [5.461, 1.78, 17.847], [0.89, 9.702, 16.334]]}, "structure_after_r2SCAN": {"cell_angstrom": [10.5, 10.5, 29.0], "elements": "O O Si O Si O O O O O Si Si O O O O O O O Si O O Si O O O O O Si O O O O Si O Si O Si O O Si O O O Si O O O Si O Si Si Si Si Si O O O O O O O O O Si Si Si Si O Si O Si Hf O O O Hf Hf O O O O O O Hf Hf O O O O O O O O O O O O O O O Hf Hf O O Hf Hf O O Hf Hf O O O Hf O O Hf Hf Hf O Hf O O O O O Hf O O Hf Hf O Hf O O O O Hf Hf O O Hf Hf Lu Lu Lu O Sr Sr O O O O Lu O O Sr O O O Sr", "tags": "000100110111100000111011001101010000010101100100101111111100111110000000112212212121222121111221222222112111122221221122112121122211211112121112111111111111111111", "positions_angstrom": [[3.497, 2.172, 6.259], [4.709, 10.22, 8.586], [0.591, 2.062, 8.621], [7.381, 2.554, 9.127], [2.102, 1.363, 6.269], [1.678, 7.81, 5.161], [0.985, 2.057, 10.155], [4.303, 1.034, 11.002], [9.574, 1.588, 8.277], [8.403, 0.632, 10.545], [6.965, 3.985, 9.702], [9.512, 5.164, 11.424], [1.51, 10.206, 11.896], [1.025, 2.388, 5.604], [9.637, 4.157, 6.352], [4.038, 8.484, 5.813], [7.383, 0.137, 8.228], [5.687, 0.768, 6.419], [5.978, 2.342, 13.486], [4.287, 4.476, 11.224], [9.81, 6.55, 10.574], [10.448, 8.305, 8.894], [4.576, 1.023, 9.517], [5.687, 3.843, 10.663], [1.365, 6.654, 7.542], [8.922, 6.267, 7.972], [7.776, 7.959, 9.608], [2.382, 7.855, 9.815], [2.509, 8.99, 5.919], [6.91, 9.542, 11.617], [2.26, 10.498, 5.394], [2.959, 3.63, 10.839], [4.19, 7.248, 8.19], [8.236, 1.189, 9.096], [9.948, 6.637, 5.626], [6.011, 10.142, 7.56], [7.526, 5.428, 5.932], [3.971, 7.296, 9.799], [5.747, 3.474, 6.334], [1.973, 5.529, 14.517], [4.978, 2.168, 6.873], [6.952, 6.898, 11.877], [9.206, 5.288, 13.0], [4.911, 2.234, 8.516], [9.001, 5.64, 6.48], [8.246, 4.426, 10.647], [5.216, 6.1, 6.294], [1.629, 1.094, 7.817], [0.773, 0.838, 12.747], [0.963, 3.523, 7.981], [5.422, 3.787, 13.943], [9.18, 7.278, 9.225], [2.26, 7.021, 13.943], [1.492, 3.136, 11.265], [6.735, 8.134, 10.892], [4.094, 5.833, 10.39], [4.454, 4.534, 12.819], [9.741, 1.234, 12.362], [6.573, 4.87, 8.386], [2.074, 9.091, 7.472], [7.667, 0.532, 13.363], [3.104, 7.964, 14.956], [1.526, 2.343, 12.67], [2.584, 7.193, 12.393], [8.442, -0.114, 12.064], [6.244, 4.941, 6.78], [4.938, 7.596, 6.822], [1.471, 7.997, 8.467], [6.199, 8.6, 7.094], [1.042, 6.544, 5.942], [1.518, 5.007, 5.659], [0.704, 3.779, 6.378], [9.912, 0.664, 18.774], [10.368, 0.886, 16.821], [6.551, 5.961, 21.619], [10.051, 3.438, 21.429], [8.262, 7.802, 17.177], [8.301, 4.846, 21.911], [8.296, 8.725, 23.364], [8.234, 1.66, 18.352], [6.551, 3.436, 21.427], [8.399, 7.454, 19.205], [3.05, 5.96, 21.62], [8.517, 7.162, 15.155], [4.8, 4.846, 21.911], [1.299, -0.402, 21.896], [8.304, 6.286, 23.431], [7.896, 4.985, 19.749], [10.05, 0.717, 21.611], [7.168, 9.558, 17.436], [9.374, 9.081, 12.151], [0.824, 0.494, 14.322], [0.6, 2.228, 19.145], [4.798, 8.726, 23.368], [4.8, 6.285, 23.434], [9.907, 9.143, 17.816], [6.548, 8.689, 21.415], [4.798, 3.472, 23.38], [10.05, 5.963, 21.609], [4.798, 1.03, 23.425], [10.051, 8.692, 21.413], [6.551, 7.435, 23.001], [2.449, 2.722, 19.494], [3.507, 6.245, 16.953], [3.05, 8.686, 21.414], [3.934, 0.843, 16.818], [6.714, 0.319, 18.948], [3.212, 9.362, 17.226], [3.03, 0.965, 18.679], [1.299, 4.846, 21.91], [10.051, 7.434, 22.996], [1.301, 3.472, 23.382], [1.3, 1.029, 23.427], [1.546, 4.769, 19.8], [3.05, 7.435, 23.002], [3.049, 0.713, 21.609], [4.945, 10.147, 15.55], [4.595, 7.908, 16.378], [10.05, 2.179, 23.009], [6.55, 2.179, 23.007], [2.565, 2.027, 15.898], [3.135, 9.261, 19.26], [8.299, 3.472, 23.383], [5.725, 7.412, 14.738], [3.048, 3.436, 21.426], [4.938, -0.37, 19.794], [4.883, 5.219, 19.818], [4.798, -0.403, 21.895], [1.295, 6.285, 23.431], [6.55, 0.713, 21.613], [7.177, 6.558, 13.837], [0.488, 2.135, 15.544], [8.3, 1.03, 23.429], [3.179, 5.922, 18.943], [1.06, 9.874, 19.744], [3.212, 3.873, 18.14], [1.764, 7.469, 19.13], [1.299, 8.725, 23.367], [10.375, 8.073, 19.414], [8.3, -0.4, 21.896], [6.485, 6.826, 17.436], [8.455, -0.373, 19.845], [6.578, 6.371, 19.443], [3.05, 2.179, 23.005], [8.137, 2.716, 13.126], [10.309, 5.78, 15.167], [2.898, 4.299, 16.074], [10.006, 6.575, 17.198], [5.154, -0.001, 13.135], [9.853, 4.271, 18.63], [4.402, 7.658, 18.954], [0.62, 4.037, 16.251], [9.124, 2.683, 14.88], [0.679, 7.612, 14.037], [0.793, 8.277, 11.843], [4.772, 3.768, 15.371], [5.157, 8.195, 10.407], [7.394, 1.062, 15.918], [6.85, 4.614, 13.939], [0.382, 4.317, 11.237], [5.64, 1.409, 17.613], [1.053, 9.192, 15.952]]}, "run_times": ["melt and quench of 2 cells with the learned potential PET-MAD, 64 runs (162 atoms): 1,963 to 6,374 s each on 4 vCPUs (AMD EPYC, Intel Xeon).", "r²SCAN relaxation, 128 runs (162 atoms): 132 to 959 s each on 16 vCPUs (AMD EPYC, Intel Xeon).", "HSE06 single point, 4 runs (162 atoms): 443 to 1,154 s each on 16 vCPUs (AMD EPYC, Intel Xeon)."]}